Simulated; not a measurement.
{"formula": "Ca3HfZr2N6", "space_group": "C2/m", "property": "point defect", "of": {"defect": "Nb on Zr's site"}, "method": {"name": "r²SCAN supercell at one k-point, searched from several starting structures in PBEsol, relaxed in VASP, given its energies by single points in our DFT code, corrected for its size, and set against HSE06's band edges", "program": "VASP 6.6.1 for the supercells' structures, with our DFT code for their energies, our DFT code for the band edges and the permittivity, and pydefect 0.10.1 for the correction", "known_error": "Twenty donors' levels were 0.15 eV from measured ones on average, but the seven deeper than 0.1 eV were 0.4 off and the worst 1.4; formation energies were 0.5 eV off for Schottky and Frenkel pairs, nearly all in halides, and a like calculation of neutral oxygen vacancies was 0.8 eV off. All those tests but the oxygen vacancies' had VASP's energies for the supercells, and not our DFT code's. The cells weren't relaxed again in our DFT code, which would usually change the energies only slightly."}, "notes": ["Charges from +1 to −1 were calculated, in a supercell of 72 atoms whose images lie 9.9 Å apart. There, at one mean-value k-point, away from Γ, VASP relaxed ten defect structures with PBEsol, and then, with r²SCAN, the best at each charge that the defect held. A relaxation stops, often at its first step in the second functional, once it is predicted to gain under 4 meV more in the first or 8 meV in the second, and that gain is counted. One that runs out of steps may have up to 50 meV left. The size correction (after Kumagai and Oba) uses a static permittivity of 29 to 93 by axis.", "Only the nearest neighbours are listed, so longer bonds may be left out."], "caution": "Some of these results are doubtful; see the notes after them.", "values": {"host_band_gap_eV": 1.41, "stable_charges": [1, 0], "further_charges_may_be_stable": true, "transition_levels": [{"charges": "+1/0", "above_valence_band_eV": 1.41, "below_conduction_band_eV": 0.0, "kind": "shallow donor"}], "formation_energy_with_fermi_level_at_valence_band_top_eV": {"+1": -1.43, "0": -0.01}, "formation_energy_with_fermi_level_in_mid_gap_eV": -0.72, "growth_for_these_energies": {"favours_the_defect": "most", "chemical_potentials_from_elements_at_0_K_eV": {"Nb": -0.44, "Zr": -1.92}, "in_equilibrium_with": ["solid CaZrN₂ from the Materials Project", "solid Ca₂NbN₃ from our own calculations", "solid CaZrNb₂N₄ from our own calculations"]}}, "structure": {"cell": {"a": 14.691, "b": 3.3, "c": 6.767, "beta": 105.31}, "sites": [["Ca", "2a", 0, 0, 0], ["Ca", "4i", 0.3335, 0, 0.6664], ["Hf", "2c", 0, 0, 0.5], ["Zr", "4i", 0.3337, 0, 0.1672], ["N", "4i", 0.1578, 0, 0.6016], ["N", "4i", 0.1744, 0, 0.0638], ["N", "4i", 0.4927, 0, 0.2718]], "relaxed_in": "r²SCAN", "starting_structure": "a calculated one from the Alexandria database"}, "ground_state": {"method": "r²SCAN", "program": "our DFT code", "energy_above_hull_meV_per_atom": 1, "magnetic_order": "none"}, "notes_on_the_results": {"notes": ["Aligned by the mean electrostatic potential, HSE06's valence-band top lies 0.45 eV below r²SCAN's, and its conduction-band bottom 0.12 eV above r²SCAN's, whose gap is 0.85 eV with the supercell's settings. These values leave out spin–orbit coupling, which narrows the ground state's gap by 0.02 eV. Unless it is said below, a deep level stays put while those edges move, so its depth changes by that edge's shift.", "The formation energies and levels are from single points in our DFT code with r²SCAN, at the same k-point, on the structures that VASP relaxed: the perfect cell's and the defect's at a charge of +1. The elements' energies are our DFT code's too, as the chemical potentials are. The structures, the spins, the orbitals that decide which states count and the band masses are VASP's. So are r²SCAN's own gap and band edges above.", "The level (+1/0) is shallow: no deeper state of its electron was found by a search that began in PBEsol, and a hydrogen-like model with a calculated band mass of 0.31 free-electron masses binds it by under 0.01 eV.", "At a charge of +1, it has 6 N at 2.12 to 2.25 Å, where Zr had 6 N at 2.26 Å.", "Where Nb has a partly filled d or f shell, its levels are less sure, since r²SCAN misplaces such a shell. At a charge of −1 the extra electrons spread widely from each of the search's usual starting structures that settled in PBEsol, whose conduction band lies too low. So four distorted starting structures were relaxed again at a k-point where that band lies 0.48 eV higher. None gave a settled structure with those electrons localised in the gap. A DX centre isn't ruled out.", "N₂ is taken as no richer than at 1000 K and 1 bar, and all else is at 0 K. When neutral it costs about nothing, so it mixes freely with the host.", "The remaining notes are on the crystal's structure and ground state.", "At its size, the gap in r²SCAN is typically 20 to 40% too narrow, by our tests, and can be under half the real one."]}, "run_times": {"this_property": ["Our DFT code, r²SCAN single point (12 atoms, 64 k-points): 11 s on 4 vCPUs (AMD EPYC).", "Our DFT code, HSE06 single point with band energies (12 atoms, 96 k-points, bands at 2 k-points): 52 min on 16 vCPUs (AMD EPYC).", "Our DFT code, r²SCAN single point with band energies (12 atoms, 135 k-points, bands at 4 k-points): 20 s on 4 vCPUs (Intel Xeon).", "Our DFT code, r²SCAN DFPT Γ-point phonons, permittivity and Born charges with their ground state (12 atoms, 160 k-points, further k-points of its own for the field's response): 89 s on 16 vCPUs (AMD EPYC).", "pydefect, finite-size charge corrections, 9 runs: 2 s each on 4 vCPUs, summing to 18 s.", "Our DFT code, r²SCAN single point, 2 runs (72 atoms, 1 k-point): 59 s (charged cell) and 78 s on 4 vCPUs (Intel Xeon).", "Its runs, timed or not, include those on the perfect crystal, and any on an element, but not those behind its hull of competing phases."]}}